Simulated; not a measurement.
{"formula": "NiSe2", "space_group": "Pnnm", "property": "orbital make-up of the electronic states", "method": {"name": "r²SCAN, with Löwdin's projections of the states", "program": "our DFT code", "known_error": "In our tests on 61 crystals, our DFT code and VASP agreed within 0.05 eV on a centre and 1 point on a share nine times in ten, but another choice of orbitals often changes a share by 10 to 60% of itself, and typically moves a centre by 0.1 eV, or by 0.3 for an early metal's d and 0.7 for a metal's p."}, "notes": ["Our DFT code projects the states on free atoms' orbitals, made orthogonal by Löwdin's method, and our own script averages over energy, so counts and shares are approximate.", "A shell's centre is the mean energy of the middle 80% of its filled states, over all its element's atoms, and its marks are the means around their 10% and 90% points. Its count includes its share of the bonds, so a formally empty shell has one too.", "Energies are from the valence-band top, and states are counted down to −12 eV, or −17 for Se 4p. A shell may have gaps between its marks, so its centre is a mean and needn't be a level. Weight in a distant band can pull a mark far out, and the centre too.", "The shares of the highest filled and the lowest empty state are means over any states that are degenerate with them. Those within 0.3 eV can differ, since a flatter band nearby can outweigh that state.", "The rest of the states lies in shells that aren't named, such as most elements' outer s, or in no orbital, as between the atoms. Most metals' empty p shells aren't projected on, so their neighbours' counts and shares take in part of that weight.", "These states are calculated without spin–orbit coupling, which would split Se 4p.", "The remaining notes are on the crystal's structure and ground state.", "r²SCAN's large moments can open a gap in a chalcogenide or pnictide of Fe, Co or Ni that is really a metal, as FeSe is, though a real gap may also be over twice as wide.", "r²SCAN can choose the wrong magnetic order, or give one to a crystal that really has none."], "caution": "The crystal's structure or ground state is in some doubt; see the notes after the results.", "values": {"filled_shells": {"Ni 3d": {"electrons_per_atom": 8.6, "centre_eV": -2.73, "lower_mark_eV": -4.6, "upper_mark_eV": -1.4}, "Se 4p": {"electrons_per_atom": 4.4, "centre_eV": -4.09, "lower_mark_eV": -6.9, "upper_mark_eV": -1.2}}, "shares_within_0.3_eV_of_the_valence_band_top_percent": {"Se 4p": 62, "Ni 3d": 33, "the rest": 5}, "shares_within_0.3_eV_of_the_conduction_band_bottom_percent": {"Ni 3d": 63, "Se 4p": 30, "the rest": 8}, "shares_of_the_highest_filled_state_percent": {"Se 4p": 73, "Ni 3d": 22, "the rest": 5}, "shares_of_the_lowest_empty_state_percent": {"Ni 3d": 67, "Se 4p": 24, "the rest": 10}}, "structure": {"cell": {"a": 4.946, "b": 6.053, "c": 3.74}, "sites": [["Ni", "2a", 0, 0, 0], ["Se", "4g", 0.1948, 0.3817, 0]], "relaxed_in": "r²SCAN", "starting_structure": "a calculated one from the Materials Project"}, "ground_state": {"method": "r²SCAN", "program": "our DFT code", "energy_above_hull_meV_per_atom": 0, "magnetic_order": "antiferromagnetic"}, "notes_on_the_results": {"notes": ["The remaining notes are on the crystal's structure and ground state.", "A non-collinear magnetic order, of which none was calculated, is likely to be lower.", "In its magnetic order, a distortion strains the crystal by up to 0.4% and shifts atoms by up to 0.03 Å, which is averaged out in the structure that is given."]}, "run_times": {"this_property": ["Our DFT code, r²SCAN single point with density of states (24 atoms, 72 k-points, 440-point k-mesh for the density of states, spin-polarised): 3.5 min on 16 vCPUs (AMD EPYC)."]}}